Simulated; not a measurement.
{"formula": "CaSc2AlO", "space_group": "P4/mmm", "property": "optical response and colour of a metal", "method": {"name": "r²SCAN", "program": "dft", "known_error": "In our tests on 21 metals, its reflectance near 633 nm missed the measured one by 4 percentage points in the median, but by 19 to 28 in copper, TiN and AuAl₂, and in an earlier test by 38 in VN."}, "notes": ["The spectrum is that of independent particles, without local fields or spin–orbit coupling. The free electrons' damping isn't calculated, but taken as 0.1 eV. The transitions between bands are smeared by 0.1 eV, and their lifetimes, which would smooth peaks and dips, are left out.", "A reflectance is a flat surface's at normal incidence, and the colour is that of its mirror reflection in daylight. They and ε are means over polarisations. The film is free-standing and has that mean ε, and the sunlight is AM1.5G. The sphere is far smaller than the wavelength, and a value for a range is a mean over photon energy.", "The lowest plasmon is taken as the first energy at which ε₁ rises through zero with an ε₂ under 2, or under 5 if that zero is sharp. The strongest peak of energy loss can lie far higher."], "values": {"unscreened_plasma_energy_of_free_electrons_eV": 2.89, "least_unscreened_plasma_energy_over_polarisations_eV": 2.62, "polarisation_of_plasmon_and_onset": "across c", "lowest_plasmon_eV": 0.64, "interband_onset_eV": null, "width_of_clear_window_above_plasmon_eV": 0.09, "reflectance_percent": {"450 nm": 50, "550 nm": 55, "633 nm": 58, "650 nm": 57}, "permittivity_at_633_nm": {"ε1": 0.09, "ε2": 27}, "interband_ε2": {"0.5 eV": 0.75, "0.75 eV": 1.3, "1 eV": 13, "1.25 eV": 18, "1.5 eV": 24, "2 eV": 25, "3 eV": 11, "5 eV": 4.0}, "colour_CIELAB": {"L*": 79, "a*": 2, "b*": 5, "C*": 5}, "sunlight_absorbed_by_an_opaque_piece_percent": 49, "daylight_through_a_10_nm_film_percent": 24, "width_of_hyperbolic_range_eV": 0.0, "absorption_of_a_small_sphere_in_water_um2_per_um3": {"400 to 700 nm": 18, "700 to 1350 nm": 3.7}, "mean_interband_ε2_from_800_to_2500_nm": 12}, "structure": {"cell": {"a": 4.441, "c": 4.639}, "sites": [["Ca", "1a", 0, 0, 0], ["Sc", "2e", 0, 0.5, 0.5], ["Al", "1c", 0.5, 0.5, 0], ["O", "1b", 0, 0, 0.5]], "relaxed_in": "r²SCAN", "starting_structure": "a calculated one from the Alexandria database"}, "ground_state": {"method": "r²SCAN", "program": "dft", "energy_above_hull_meV_per_atom": 79, "magnetic_order": "none"}, "notes_on_the_results": {"notes": ["The free electrons' plasma energy is 2.89 eV (3.0 across c and 2.6 along c). The plasmon is given for light polarised across c, where the crystal conducts best. With the transitions between bands, the lowest plasmon lies at 0.64 eV, where that polarisation's ε₁ rises through zero and ε₂, with the free electrons' part, is 3.8. With such a loss a zero counts only if its width is under a fifth of its energy, and this one's width is 0.08 eV, which depends on the assumed damping. By axis, the lowest plasmons are: 0.64 eV across c and 0.54 eV along c.", "Up to 8 eV, the mean ε₂ of the transitions between bands has local peaks of 27 at 1.8 eV and 5.1 at 5.6 eV. For light polarised across c, the ε₂ of the transitions between bands is already over 1 at 0.3 eV, the lowest energy that is looked at, so no onset is given. But it falls under 1 higher up. Counting only energies below 5 eV, it stays there longest from 0.50 eV, and that stretch ends at 0.73 eV. It stays under 1 from the plasmon up to 0.73 eV, which is a clear window of 0.09 eV, less than the transitions are smeared by.", "At 633 nm, by axis, ε is 3.9 + 26i across c and −7.5 + 29i along c. Depending on the polarisation, it reflects 55% across c and 64% along c, a contrast of 9 points.", "Between 0.5 and 5 eV, a small sphere of it in water absorbs with its most prominent peak at 0.61 eV, where its cross-section for each volume is 10 μm² per μm³ and ε is −2.6 + 4.3i for the polarisation that absorbs most. By 5 eV that cross-section has risen further, to 85. The sphere's plasmon needs ε₁ near −3.5 and a small ε₂.", "From 4.91 eV to 5.60 eV, ε₁ is negative for one polarisation and positive for another, and that is the widest of several such stretches. But to count as hyperbolic it has to be larger in size than ε₂ in both, and no such range is 0.05 eV wide. Within that stretch it comes nearest at 5.28 eV, where ε is 1.6 + 4.7i across c and −3.1 + 3.0i along c."]}, "run_times": {"this_property": ["r²SCAN single point with independent-particle optics (5 atoms, 640 k-points, 320-point k-mesh for the optics, 65 bands, k·p interpolation between the k-points): 27 s on 4 vCPUs (AMD EPYC)."]}}